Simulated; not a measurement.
{"formula": "Ba2SnO4", "space_group": "I4/mmm", "property": "point defect", "of": {"defect": "K on Ba's site"}, "method": {"name": "r²SCAN supercell at one k-point, searched from several starting structures in PBEsol, corrected for its size, and set against HSE06's band edges", "program": "VASP 6.6.1, with our DFT code for the band edges and the permittivity, and pydefect 0.10.1 for the correction", "known_error": "Twenty-four acceptors' levels were 0.26 eV from measured ones on average, and mostly too deep, and localised holes were up to 0.8 eV too deep; formation energies were 0.5 eV off for Schottky and Frenkel pairs, nearly all in halides, and a like calculation of neutral oxygen vacancies was 0.8 eV off."}, "notes": ["Charges from +1 to −1 were calculated, in a supercell of 63 atoms whose images lie 11.1 Å apart. There, at one k-point, VASP relaxed eight defect structures with PBEsol, and then, with r²SCAN, the best at each charge that the defect held. A relaxation stops, often at its first step in the second functional, once it is predicted to gain under 4 meV more in the first or 8 meV in the second, and that gain is counted. One that runs out of steps may have up to 50 meV left. The size correction (after Kumagai and Oba) uses a static permittivity of 12.9 to 19.6 by axis.", "The remaining notes are on the crystal's structure and ground state.", "The gap in r²SCAN is typically 20 to 30% too narrow, by our tests."], "caution": "Some of these results are doubtful; see the notes after them.", "structure": {"cell": {"a": 4.159, "c": 13.311}, "sites": [["Ba", "4e", 0, 0, 0.3538], ["Sn", "2a", 0, 0, 0], ["O", "4c", 0, 0.5, 0], ["O", "4e", 0, 0, 0.1552]], "relaxed_in": "r²SCAN", "starting_structure": "a measured one from the Crystallography Open Database"}, "values": {"host_band_gap_eV": 4.37, "stable_charges": [0, -1], "further_charges_may_be_stable": true, "transition_levels": [{"charges": "0/-1", "above_valence_band_eV": 0.88, "below_conduction_band_eV": 3.49, "kind": "hole localised at the defect"}], "formation_energy_with_fermi_level_at_valence_band_top_eV": {"+1": 1.2, "0": 1.18, "-1": 2.06}, "formation_energy_with_fermi_level_in_mid_gap_eV": -0.13, "growth_for_these_energies": {"favours_the_defect": "most", "chemical_potentials_from_elements_at_0_K_eV": {"K": -1.62, "Ba": -4.84}, "in_equilibrium_with": ["O₂ gas at 1000 K and 1 bar", "solid Ba₃Sn₂O₇ from the Materials Project", "solid K₄SnO₄ from the Materials Project"]}, "unpaired_electrons": {"0": 1, "-1": 0}, "capture_of_a_carrier": {"charge_before": 0, "captures": "electron", "zero_phonon_line_eV": 3.49, "relaxation_energy_eV": 0.88, "mean_phonon_energy_meV": 45, "huang_rhys_factor": 19.8, "classical_barrier_to_nonradiative_capture_eV": 1.92, "emission_peak_if_radiative_eV": 2.61, "emission_width_at_300_K_eV": 0.56}}, "ground_state": {"method": "r²SCAN", "program": "our DFT code", "energy_above_hull_meV_per_atom": 0, "magnetic_order": "none"}, "notes_on_the_results": {"notes": ["Aligned by the mean electrostatic potential, HSE06's valence-band top lies 0.77 eV below r²SCAN's, and its conduction-band bottom 0.16 eV above r²SCAN's, whose gap is 3.44 eV with the supercell's settings. These values leave out spin–orbit coupling, which hardly changes the ground state's gap. Unless it is said below, a deep level stays put while those edges move, so its depth changes by that edge's shift.", "At the level (0/−1) the hole is localised on a single O (one with 4 Ba, 1 K and 1 Sn neighbours). Its energy is taken from the orbital that it empties, in the distorted cell with that orbital filled, since r²SCAN would spread it out, and moves with the valence-band top from r²SCAN to HSE06. It isn't known whether the defect can turn positive, since no starting structure put a second hole into the first one's distortion.", "At a charge of −1, it has 9 O at 2.69 to 3.06 Å, where Ba had 9 O at 2.64 to 2.94 Å. At a charge of 0 the defect has the localised hole. 75% of its orbital is on one O, with 13% in all on two more O nearby. The first O's bond to Sn, of 2.03 Å, lengthens by 0.08 Å, its bond to K, of 2.69 Å, lengthens by 0.06 Å, and its 4 bonds to Ba, of 2.91 Å, lengthen by 0.09 Å. Farther out, two O at 2.91 Å move most, by 0.16 Å inwards.", "At a charge of +1 it or the atoms near it can rearrange, but the best such structure that was found misses being stable by 0.03 eV where it comes nearest: it has 9 O at 2.85 to 3.11 Å and 2 Sn at 3.47 Å, where Ba had 9 O at 2.64 to 2.94 Å and 2 Sn at 3.53 Å, and one O atom has moved 1.0 Å off its site.", "At a charge of 0 the defect can capture an electron from the conduction-band bottom, which frees 3.49 eV. The atoms then move, by 2.7 amu^½ Å in mass-weighted distance, and give 0.88 eV to phonons, so the emission peaks at 2.61 eV. Of that relaxation, 0.33 eV is the correction for the cell's size, mostly for the ions' polarisation beyond it. The motion and its forces are only those within the cell. By the forces that set off that motion, the phonons' mean energy is 45 meV, and so the Huang–Rhys factor is 20. That makes the band 0.47 eV wide at half its height in the cold, and 0.56 eV at 300 K. The two states' parabolas cross 1.9 eV up, which is the classical barrier to capture without light. Any error in HSE06's gap passes into these energies. Stiff modes rule the phonons' mean energy, so the Huang–Rhys factor is a lower bound. In our tests in GaN, this method's emission peaks were 0.15 to 0.9 eV too low.", "By this method a hole also traps itself in the perfect crystal, by 0.44 eV, so no more than the rest of its depth binds it to the defect.", "O₂ is taken as no richer than at 1000 K and 1 bar, and all else is at 0 K. With the Fermi level less than 2.31 eV below the conduction-band bottom its energy is below zero, so it would form until it had pushed the Fermi level back.", "Only the nearest neighbours are listed, so longer bonds may be left out. HSE06 often makes so wide a gap too narrow, by a few tenths of an eV or, in the widest, by over 2 eV, so levels may lie further from one edge or both than is given, and one just inside the true gap may be missed. The edges' error also passes into the formation energies of charged states, and of those with a shallow or localised carrier."]}, "run_times": {"this_property": ["Our DFT code, r²SCAN single point (7 atoms, 72 k-points): 4 s on 4 vCPUs (Intel Xeon).", "Our DFT code, HSE06 single point with band energies (7 atoms, 75 k-points, bands at 4 k-points): 42 s on 16 vCPUs (Intel Xeon).", "Our DFT code, r²SCAN single point with band energies (7 atoms, 147 k-points, bands at 4 k-points): 4 s on 4 vCPUs (Intel Xeon).", "Our DFT code, r²SCAN DFPT Γ-point phonons, permittivity and Born charges with their ground state (7 atoms, 72 k-points, 72-point k-mesh for the field's response in a reduced basis): 4.4 min on 4 vCPUs (Intel Xeon).", "pydefect, finite-size charge corrections, 15 runs: 2 to 3 s each on 4 vCPUs (AMD EPYC), summing to 33 s.", "Its runs, timed or not, include those on the perfect crystal, and any on an element, but not those behind its hull of competing phases."]}}